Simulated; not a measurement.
{"formula": "Cu2O(SeO3)", "space_group": "P2_13", "property": "relaxed structure and formation energy", "method": {"name": "r²SCAN", "program": "dft", "known_error": "On oxides and halides in our tests, it missed measured formation enthalpies by 0.07 eV per atom and volumes by 1% on average. Its competing phases and elements may have used any of our builds. Put on one zero, their energies agreed within 0.13 meV per atom in nine of ten, but about one magnetic run in fifty ended in another state."}, "notes": ["A learned potential took the relaxation's first steps, and DFT finished it. No distortion of lower symmetry was looked for, except any that an order of spins or orbitals brings, so the crystal may be unstable against one.", "The hull is built from a list of measured and predicted phases of these elements, in the same method. Most of those were relaxed by a learned potential and then loosely by DFT, which in a few left the potential's cell as it was.", "In our tests the cohesive energies of 22 transition metals missed by 0.4 eV per atom on average, and a compound carries its elements' errors in proportion.", "A label such as Cu1 counts that element's sites, in the structure's order.", "The formation energy is relative to fcc Cu, trigonal Se and O₂ molecules.", "A real form can lie above another if it is made at high pressure or temperature. DFT can also misrank two forms, as r²SCAN puts rutile above anatase, and hcp Co above bcc.", "r²SCAN binds monovalent Cu in oxides too weakly against divalent Cu and the metal, by about 0.1 eV for each Cu atom in our test against measurement. So it makes Cu₂O unstable against CuO and Cu, though the real one is stable.", "r²SCAN can choose the wrong magnetic order, or give one to a crystal that really has none."], "caution": "Some of these results are doubtful; see the notes after them.", "values": {"formation_energy_eV_per_atom": -0.78, "energy_above_hull_meV_per_atom": 8, "cohesive_energy_eV_per_atom": 3.88, "band_gap_eV": 1.29, "gap_is_direct": true, "least_direct_gap_eV": 1.29, "density_g_per_cm3": 5.04, "volume_Å3_per_atom": 12.7, "magnetic_order": "ferrimagnetic", "kind_of_order_is_decided_in_this_method": true, "net_moment_μB_per_formula_unit": 1.0, "dimensions_of_bonding": 3, "is_polar": false, "nearest_neighbours_Å": {"Se–O": 1.71, "Cu–O": 1.9}, "neighbours": {"Cu1": "5 O (1 at 1.90, 1 at 1.93 and 3 at 2.08 Å) [distorted CuO₅ trigonal bipyramid]", "Cu2": "5 O (4 at 1.93 to 2.01 and 1 at 2.30 Å) [distorted CuO₅ square pyramid]", "Se1 and Se2": "3 O at 1.71 to 1.72 Å [SeO₃ trigonal pyramid]", "O1": "4 Cu at 1.93 Å", "O2": "4 Cu (1 at 1.90 and 3 at 1.97 Å)", "O3": "1 Se at 1.72 Å and 2 Cu at 2.01 and 2.08 Å", "O4": "1 Se at 1.71 Å and 2 Cu at 1.95 and 2.30 Å"}, "shortest_distances_of_other_pairs_Å": {"Cu–Cu": 3.05}, "lowest_mixture_of_other_formulas": [{"formula": "Cu4O(SeO3)3", "space_group": "P-1", "share_of_atoms": 0.809, "formation_energy_eV_per_atom": -0.789, "structure_is_from": "the Materials Project"}, {"formula": "CuO", "space_group": "C2/c", "share_of_atoms": 0.191, "formation_energy_eV_per_atom": -0.771, "structure_is_from": "the Materials Project"}], "energy_above_that_mixture_meV_per_atom": 6}, "measured": ["The measured optical gap is about 2.5 eV, the onset of charge-transfer excitations, at 15 K, by spectroscopic ellipsometry, on a single crystal, taken here to be of the form with space group P2_13 (Versteeg et al., arXiv:1605.01900, 2016).", "The measured magnetic order is ferrimagnetic, one Cu spin in four reversed, in a long helix, at 20 K, by neutron diffraction, on a powder (Franke et al., arXiv:1807.11333, 2018).", "The measured net moment is 1 μB per formula unit, at 2 K, by SQUID magnetometry, on a single crystal (Miller et al., arXiv:1006.4676, 2010).", "The measured Curie temperature is 58.4 K, where helical order sets in, by small-angle neutron scattering, on a single crystal (Sauceda Flores et al., arXiv:2303.02653, 2023).", "The measured bulk modulus is 74.8 GPa, with its pressure derivative fixed at 7, at room temperature, by x-ray diffraction under pressure, on a powder (Pal et al., arXiv:2009.10469, 2020).", "A real order can be non-collinear, or repeat over a longer distance than any of the few arrangements that are calculated.", "A measured moment includes the orbital part, which a calculation without spin–orbit coupling leaves out.", "Measured: band gap 2.5 eV (cubic chiral, single crystal, 15 K, spectroscopic ellipsometry).", "Measured: net moment 0.143 μB/atom (at 2 K, by SQUID magnetometry, on a single crystal).", "Measured: saturation moment per atom 0.1429 μB (single crystal, 2 K, SQUID magnetometry).", "Measured: saturation moment per atom 0.151 μB (single crystal, 5 K, magnetometry)."], "structure": {"cell": {"a": 8.927}, "sites": [["Cu", "4a", 0.3641, 0.3641, 0.3641], ["Cu", "12b", 0.1173, 0.3768, 0.1263], ["Se", "4a", 0.0388, 0.0388, 0.0388], ["Se", "4a", 0.7917, 0.7917, 0.7917], ["O", "4a", 0.2396, 0.2396, 0.2396], ["O", "4a", 0.4872, 0.4872, 0.4872], ["O", "12b", 0.0176, 0.2832, 0.7317], ["O", "12b", 0.0199, 0.7194, 0.438]], "relaxed_in": "r²SCAN", "before_relaxation": {"source": "a calculated one from the Materials Project", "space_group": "P2_13", "cell": {"a": 9.032}, "sites": [["Cu", "4a", 0.3682, 0.3682, 0.3682], ["Cu", "12b", 0.1182, 0.3764, 0.128], ["Se", "4a", 0.0387, 0.0387, 0.0387], ["Se", "4a", 0.7905, 0.7905, 0.7905], ["O", "4a", 0.2414, 0.2414, 0.2414], ["O", "4a", 0.4902, 0.4902, 0.4902], ["O", "12b", 0.0169, 0.2815, 0.7329], ["O", "12b", 0.0202, 0.7202, 0.4378]]}}, "notes_on_the_results": {"notes": ["Through its 5 O, each Cu shares edges with 3 Cu, and corners with 3 Cu (Cu–O–Cu 113 to 116°) and 3 Se. Through its 3 O, each Se shares corners with 6 Cu.", "The crystal lies 8 meV per atom above another structure of this formula, one from the Materials Project in space group P2_1/c. That structure has a formation energy of −0.788 eV per atom and 12.6 Å³ per atom, and is listed with 28 atoms in its primitive cell. On its own mesh of k-points, that structure's gap is 1.2 eV in r²SCAN (a full calculation may find another magnetic order, and a gap that differs by about 1 eV). The Materials Project or the COD lists a sample in that space group.", "The relaxed crystal is itself among the listed phases, one from the Materials Project, and the Materials Project or the COD lists a sample in its space group.", "The band gap is direct, at a point near k = (0.13, 0.13, 0.13). Both edges of the gap belong to the majority spin. Here k is in the reciprocal axes of the conventional cell.", "Without a U, the gap in r²SCAN of a compound with moments on an open d shell can be several times too narrow."]}, "run_times": {"relaxation_and_ground_state": ["The learned potential PET-MAD, first guess at the structure, which DFT may not use (56 atoms): 18 s on 4 vCPUs (AMD EPYC).", "r²SCAN single point, 83 runs (spin-polarised): from 18 s (56 atoms, 32 k-points, light settings) to 93 s (56 atoms, 54 k-points) on 16 vCPUs, summing to 73 min.", "r²SCAN single point (56 atoms, 32 k-points, light settings): 35 s on 4 vCPUs (AMD EPYC).", "r²SCAN relaxation, 3 runs (56 atoms, spin-polarised, 6 steps): from 46 s to 1.9 min (both of those: 3×3×3 k-mesh) on 16 vCPUs (AMD EPYC), summing to 3.5 min.", "r²SCAN single point with band energies, 2 runs (56 atoms, 54 k-points, spin-polarised): 68 s (bands at 33 k-points) and 2.4 min (bands at 30 k-points) on 16 vCPUs (AMD EPYC).", "Together these used 21 vCPU-hours."]}}